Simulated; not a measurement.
{"formula": "BaMg2As2", "space_group": "I4/mmm", "property": "band gap under pressure", "method": {"name": "r²SCAN+rVV10, from cells of slightly less and more volume with the shape and atoms relaxed, at 0 K", "program": "dft", "known_error": "In our tests of r²SCAN on nine mostly stiff crystals without moments, the gap's dE/d ln V was on average 1.0 eV from the measured one and its dE/dP 7 meV per GPa, though a soft crystal's error per GPa can be many times that."}, "caution": "The crystal's structure or ground state is in some doubt; see the notes after the results.", "values": {"gap_slope_with_pressure_meV_per_GPa": -40.1, "gap_slope_with_log_volume_eV": 1.84, "least_direct_gap_slope_with_log_volume_eV": 2.3, "hydrostatic_bulk_modulus_GPa": 45.9}, "structure": {"cell": {"a": 4.314, "c": 13.715}, "sites": [["Ba", "2a", 0, 0, 0], ["Mg", "4d", 0, 0.5, 0.25], ["As", "4e", 0, 0, 0.3637]], "relaxed_in": "r²SCAN+rVV10", "starting_structure": "a calculated one from the Alexandria database"}, "ground_state": {"method": "r²SCAN+rVV10", "program": "dft", "energy_above_hull_meV_per_atom": 30, "band_gap_eV": 0.9, "magnetic_order": "none"}, "notes_on_the_results": {"notes": ["With 2% less and more volume (steps of 0.02 in ln V), and the shape and atoms relaxed, the pressure changes by +0.95 and −0.88 GPa, which is a bulk modulus of 45.9 GPa. Each 1% of volume changes a by 0.30% and c by 0.40%.", "The r²SCAN+rVV10 gap changes by −38 meV when squeezed and by +36 meV when stretched, so dE/d ln V is 1.84 eV and dE/dP is −40.1 meV per GPa.", "The least direct gap changes by −48 meV when squeezed and by +44 meV when stretched, so its dE/d ln V is 2.30 eV and its dE/dP is −50.2 meV per GPa.", "The remaining notes are on the crystal's structure and ground state.", "The crystal lies 30 meV per atom above another structure of this formula, one from the Materials Project in space group P-3m1.", "At its size, the gap in r²SCAN+rVV10 is typically 20 to 40% too narrow, by our tests, and can be under half the real one."]}, "run_times": {"this_property": ["r²SCAN+rVV10 relaxation in a fixed cell, 5 runs (5 atoms, 288 k-points): from 11 s (1 step) to 13 s (2 steps) on 4 vCPUs (AMD EPYC), summing to 60 s.", "r²SCAN+rVV10 single point with band energies, 3 runs (5 atoms, 200 k-points, bands at 41 k-points): 9 to 10 s each on 4 vCPUs (AMD EPYC), summing to 29 s.", "Together these used 5.9 vCPU-minutes."]}}